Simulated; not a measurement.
{"formula": "K2Ta4O11", "space_group": "R-3c", "property": "refractive index and optical absorption", "method": {"name": "r²SCAN by independent particles, moved to HSE06's gap, without excitons, local fields, phonons or spin–orbit coupling", "program": "dft", "known_error": "In our tests on 54 crystals with direct gaps over 1.2 eV, it missed the refractive index measured below the gap by 3% on average, while Abbe numbers were about a quarter too high, and absorption near the edge was often only half the measured."}, "notes": ["The onsets share the error of HSE06's gap. In our tests on 35 oxides of early transition metals to which it gave over 4 eV, HSE06's gap was always wider than the measured one, mostly an edge of absorption, by 1.0 eV on average.", "Coordinates of k are in the reciprocal axes of the conventional cell.", "The remaining notes are on the crystal's structure and ground state.", "In a wide-gap oxide of Ti, V, Nb, Ta, Mo or W, the gap in r²SCAN is typically 0 to 15% below the measured edge of absorption, by our tests.", "With spin–orbit coupling a gap in r²SCAN is usually too narrow, so it needn't be nearer the real one than the gap without."], "caution": "The crystal's structure or ground state is in some doubt; see the notes after the results.", "values": {"refractive_index_at_long_wavelengths": 2.12, "electronic_permittivity": 4.48, "refractive_index_at_589_nm": 2.17, "refractive_index_at_589_nm_by_polarisation": {"across c": 2.14, "along c": 2.23}, "birefringence_at_long_wavelengths": 0.081, "birefringence_at_589_nm": 0.091, "abbe_number": 28, "onset_of_direct_absorption_at_1_per_μm_eV": 5.06, "onset_above_band_gap_eV": 0.17, "onset_of_direct_absorption_at_10_per_μm_eV": 5.25, "direct_absorption_at_589_nm_per_μm": 0, "efficiency_of_an_ideal_solar_cell_0.5_μm_thick_by_direct_absorption_percent": 0.0}, "structure": {"cell": {"a": 6.284, "c": 36.95}, "sites": [["K", "12c", 0, 0, 0.174], ["Ta", "6b", 0, 0, 0], ["Ta", "18e", 0.3653, 0, 0.25], ["O", "12c", 0, 0, 0.0936], ["O", "18e", 0.7551, 0, 0.25], ["O", "36f", 0.0387, 0.2717, 0.5316]], "relaxed_in": "r²SCAN", "starting_structure": "a calculated one from the Materials Project"}, "ground_state": {"method": "r²SCAN", "program": "dft", "energy_above_hull_meV_per_atom": 0, "magnetic_order": "none"}, "notes_on_the_results": {"notes": ["Every transition is moved up by 1.04 eV, which makes the least direct gap 5.05 eV, as in HSE06. The band gap in HSE06 is 4.89 eV, and without phonons nothing is absorbed between the two.", "The transition across r²SCAN's least direct gap, at the zone-boundary point k = (0, 0.5, 1), is weak: its Kane energy 2|p|²/m is 0.25 eV, as a mean over polarisations (0.30 across c and 0.15 along c). The first transition at that point whose mean Kane energy is 1 eV or more lies 0.56 eV higher.", "The polarisations' onsets lie close together: their spread, from where one reaches 1 per μm to where all do, is 0.02 eV.", "Up to 12 eV, the mean ε₂, smoothed by 0.1 eV, has peaks of 7.1 at 6.3 eV and 4.0 at 8.9 eV.", "Spin–orbit coupling, which is left out, narrows the band gap by 0.13 eV, but hardly changes the least direct one.", "The remaining notes are on the crystal's structure and ground state.", "The ground state's band edges weren't searched for again with spin–orbit coupling, so its gap with that may be too wide."]}, "run_times": {"this_property": ["HSE06 single point with band energies (34 atoms, 16 k-points, bands at 2 k-points): 55 s on 16 vCPUs (AMD EPYC).", "r²SCAN single point with independent-particle optics (34 atoms, 49 k-points, 270 bands, k·p interpolation between the k-points): 1.8 min on 4 vCPUs (AMD EPYC).", "r²SCAN single point with independent-particle optics (34 atoms, 49 k-points, 1 k-point for the optics, 96 empty bands): 25 s on 4 vCPUs (AMD EPYC).", "Together these used 24 vCPU-minutes."]}}